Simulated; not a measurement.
{"formula": "NaLiBeF4", "space_group": "Pnma", "property": "lattice thermal conductivity", "of": {"temperature_K": 600}, "method": {"name": "the phonons' Boltzmann equation with three-phonon, four-phonon and isotope scattering, and wave-like tunnelling between branches, on forces from r²SCAN", "program": "The DFT code, phono3py 4.13 and FourPhonon 1.3, with our own scripts for the force constants", "known_error": "In our tests near 300 K, some in PBEsol, crystals that were too anharmonic for this method or had imaginary modes came out at 0.3 to 4 times the measured value."}, "notes": ["The crystal is taken as perfectly ordered, and any mixing of its elements on one kind of site, as in a solid solution, would usually lower the conductivity, and greatly if their masses differ widely.", "An element's sites are numbered in the order in which the structure lists them.", "Wavevectors q are in the reciprocal axes of the conventional cell.", "The remaining notes are on the crystal's structure and ground state.", "The gap of a halide in r²SCAN is typically 25 to 35% too narrow, by our tests."], "caution": "Some of these results are doubtful; see the notes after them.", "values": {"conductivity_W_per_m_K": null}, "structure": {"cell": {"a": 10.69, "b": 6.13, "c": 4.594}, "sites": [["Na", "4c", 0.2265, 0.25, 0.4682], ["Li", "4a", 0, 0, 0], ["Be", "4c", 0.4216, 0.25, 0.9], ["F", "4c", 0.0535, 0.25, 0.7496], ["F", "4c", 0.4241, 0.25, 0.2329], ["F", "8d", 0.1443, 0.5464, 0.2681]], "relaxed_in": "r²SCAN", "starting_structure": "a calculated one from the Materials Project"}, "ground_state": {"method": "r²SCAN", "program": "dft", "energy_above_hull_meV_per_atom": 0, "magnetic_order": "none"}, "notes_on_the_results": {"notes": ["The conductivity isn't settled, since at 600 K the calculated widths of its phonons are on average 34.3% of their frequencies, counting none as over 100%, and we trust this perturbation theory only up to 8%. Without four-phonon scattering, whose calculated rates are unsure once they are so high, the mean width would be 15.0%. The fitted force constants give no imaginary phonon.", "The solution itself came to 1.04 W/(m K), as a mean over directions. That and the figures below may be far off, and count as no values. In our tests, crystals that were too anharmonic mostly came out at 0.4 to 0.9 times their measured conductivities, but CuI at 4 times. The force constants were fitted to the forces in 50 randomly displaced supercells, with Born charges found by perturbation theory with r²SCAN.", "By direction, the solution came to 0.84 W/(m K) along a, 1.11 along b and 1.18 along c.", "The heat capacity is 3.56 MJ/(m³ K). In displacements as large as classical thermal motion's, the cubic forces are 28% of the harmonic ones. The strongest bonds set that figure, which says little of a loosely held atom. Over all the modes, most of which carry little heat, the phonons' widths are on average 34.3% of their frequencies, and would be 15.0% without four-phonon scattering. Four-phonon collisions make 34% of the scattering of those that carry the heat.", "Half of the heat is carried by phonons below 67 cm⁻¹, and nine tenths below 854, in a spectrum that reaches 976 and whose widest gap runs from 582 to 761. Half is carried by free paths of over 1.4 nm, in modes that hold 0.94% of the heat capacity. Half is carried by phonons that are faster than 2.9 km/s, and half by those that live longer than 0.46 ps. These medians follow whichever modes still carry the heat, so more scattering can raise them.", "By frequency, in steps of 100 cm⁻¹ from zero, the shares of the heat are 65, 7, 3, 2, 2, 0, 0, 3, 11 and 7%. By branch, counted from the lowest at each wavevector, the first 6 carry 24, 24, 11, 4, 4 and 1%, and the other 78 together 33%.", "These are the 8 modes with the largest shares of the heat on this mesh of 189 wavevectors, each with its number of equivalent wavevectors, its frequency, speed and lifetime, and their joint share: branch 2 at q = (0, 1/7, 1/9), ×4, 37 cm⁻¹, 3.3 km/s, 4.2 ps, 5.3%; branch 1 at q = (0, 1/7, 0), ×2, 23 cm⁻¹, 3.0 km/s, 7.1 ps, 4.0%; branch 2 at q = (1/3, 0, 1/9), ×4, 42 cm⁻¹, 3.1 km/s, 2.4 ps, 3.2%; branch 3 at q = (0, 1/7, 0), ×2, 43 cm⁻¹, 5.4 km/s, 1.4 ps, 2.5%; branch 2 at q = (0, 0, 1/9), ×2, 27 cm⁻¹, 3.3 km/s, 3.5 ps, 2.4%; branch 3 at q = (0, 0, 1/9), ×2, 50 cm⁻¹, 6.1 km/s, 0.93 ps, 2.3%; branch 1 at q = (1/3, 1/7, 1/9), ×8, 43 cm⁻¹, 2.9 km/s, 1.1 ps, 2.2%; branch 2 at q = (1/3, 0, 0), ×2, 34 cm⁻¹, 3.2 km/s, 2.0 ps, 2.0%. The modes nearest Γ also stand for the longer waves that the mesh misses, so their shares, and those of the lowest frequencies, depend on the mesh. The four-phonon rates are sampled at random, so the lifetime and share of a mode that is scattered mostly that way can be far off.", "It would be 25% higher without four-phonon scattering, the same with one isotope of each element, and the same by relaxation times. Tunnelling between modes gives 65% of it, or 0.68 W/(m K), which is left out of the shares of the heat above. Our own correction for the longest sound waves, which phono3py's mesh samples poorly, gives 5% of the conductivity. In grains of 100 nm, whose walls scatter every phonon, it is 1.03 W/(m K), or 99% as much. That includes 0.68 W/(m K) of tunnelling, which was calculated again with the walls' scattering added to the modes' widths. Of the heat in those grains, tunnelling aside, half is carried below 71 cm⁻¹ and nine tenths below 860, and the lowest three branches carry 56%. With tunnelling, the conductivity within such a grain is 0.83 W/(m K) along a, 1.09 along b and 1.17 along c. Tunnelling isn't calculated again for the mean values without four-phonon scattering and with one isotope of each element, but is held at 0.68 W/(m K).", "By the fitted force constants, the lowest optical mode at Γ is 66 cm⁻¹, moving the atoms mostly along b, with 79% of its kinetic energy on F (30% on F2 and 27% on F3); and the lowest mode of the waves that double the cell, at q = (1/2, 0, 0), is 43 cm⁻¹, moving the atoms mostly along b, with 70% of its kinetic energy on F (32% on F3 and 20% on F2) and 16% on Na. A mode can be low because its atoms are heavy, so these shares needn't show which atom is held most loosely.", "At 600 K its phonons are strongly damped. Heat then also shifts their frequencies, which is left out, and can change the value by a third or more. The widths and the four-phonon share may be too high, and the conductivity too low, since the crystal has stiff bonds, with phonons up to 976 cm⁻¹, and where such bonds swing, as in a molecular ion, this method can overstate four-phonon scattering.", "A separate calculation of its harmonic spectrum, by frozen waves, found no imaginary mode at its own wavevectors."]}, "run_times": {"this_property": ["Drawing of randomly displaced supercells: 4 s on 4 vCPUs (Intel Xeon).", "r²SCAN single point, 54 runs: from 4 s (112 atoms, 2 k-points) to 34 s (140 atoms, 6 k-points) on 16 vCPUs, summing to 14 min.", "r²SCAN DFPT permittivity and Born charges with their ground state (28 atoms, 36 k-points, further k-points of its own for the field's response): 17 s on 16 vCPUs (Intel Xeon).", "phono3py and FourPhonon, phonon Boltzmann transport with three-phonon scattering and randomly sampled four-phonon processes, after a fit of force constants to given forces (28 atoms, 189 three-phonon q-points): 6.0 min on 16 vCPUs (AMD EPYC).", "Together these used 5.3 vCPU-hours."]}}